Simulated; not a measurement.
{"title": "A matched pair for the selective deposition of Ru: Ru(EtCp)₂, with SiMe₂(NMe₂)₂ as the inhibitor, on Mo(110) and on SiOCH", "precursor": "Ru(EtCp)₂ [bis(ethylcyclopentadienyl)ruthenium]", "inhibitor": "SiMe₂(NMe₂)₂ [bis(dimethylamino)dimethylsilane]", "co-reactant": "H₂ [hydrogen]", "series": ["Selective deposition: Ru(EtCp)₂ [bis(ethylcyclopentadienyl)ruthenium], after SiMe₂(NMe₂)₂ [bis(dimethylamino)dimethylsilane], on two surfaces. The first is each member in turn, and the second is methylated amorphous SiO₂ (a model of SiOCH), with 2.8 Si–CH₃ and 1.4 OH per nm²", "Selective deposition: each precursor, after SiMe₂(NMe₂)₂ [bis(dimethylamino)dimethylsilane], on two surfaces. The first is bare Mo(110), and the second is methylated amorphous SiO₂ (a model of SiOCH), with 2.8 Si–CH₃ and 1.4 OH per nm²", "Selective deposition: Ru(EtCp)₂ [bis(ethylcyclopentadienyl)ruthenium], after each inhibitor, on two surfaces. The first is bare Mo(110), and the second is methylated amorphous SiO₂ (a model of SiOCH), with 2.8 Si–CH₃ and 1.4 OH per nm²"], "method": "Plane-wave PAW DFT, on periodic slabs. Learned potentials quenched any glass and proposed the poses and paths, and r²SCAN+rVV10 refined the lowest, so it gives the structures, bond lengths and charges. The other functionals' energies are single points on those structures, with hybrids only where the slab has a gap. A lower pose or path may exist, and only a few sorts of first reaction were searched. On a layer those were up to three sorts at what is left of the surface, and one attack on the inhibitor.", "known_errors": "Such calculations failed our test of whether they predict a measured selectivity. A kinetic rule, which we fixed beforehand, turned their energies into a call of growth on one surface, on the other, or with no selectivity. It was right for 22 of 50 published cases (44%), where always saying “no selectivity” is right for 25. Of the 25 selective cases it got 6 and had 3 backwards, and it called 9 of the other 25 selective. Where all the functionals agreed it was right for 19 of 38. On 24 further cases it got 11, as does that same guess. This tests the slabs, the energies and that rule together, and says nothing of any one energy's accuracy. The simpler comparisons of rates that are given here weren't tested themselves, and neither they nor the methods' agreement should be read as a forecast of whether or where a film grows. Each surface is one small, ideal patch, which is taken to stay as it is. A rate is that of the most reactive site that was found, however scarce, so a face with few such sites can seem as reactive as one with many. Steps, grain boundaries, dirt, later reactions, the precursor's decomposition in the gas and the growth of nuclei are left out, so a ratio of first steps' rates isn't a film's selectivity. This method's transition states missed our check against measurements: r²SCAN+rVV10 put 18 of 19, mostly of small molecules on silicon and metals, lower against the gas than experiments do, and was off by 0.38 eV on average (76% of their mean size, or 3.7 decades in a rate at 250 °C), and rev-vdW-DF2 by 0.30 eV (59%). A second check judged r²SCAN+rVV10's mean errors by pass marks that we fixed beforehand. Its measurements are mostly of small molecules, and its desorptions mostly of weakly bound ones, near 200 K. The 55 free-energy barriers to desorption from metals were 22% off, mostly too high, which passes, but is no better than guessing one value for all (rev-vdW-DF2 was 30% off, mostly too low, and misses). Without Au and Ag r²SCAN+rVV10's error is 32%, which would miss. The 31 on bare oxides and graphite were 18% off, which passes (rev-vdW-DF2 was 29% off, and misses). The 20 prefactors of desorption were 1.5 decades off, mostly too high, which only just passes, but is no better than guessing one value for all. The 16 free-energy barriers to a first reaction on metals were 26% off, mostly too low, which misses (rev-vdW-DF2 was 26% off, mostly too low, and misses). The 14 free-energy barriers to a layer's decomposition on metals were 51% off, mostly too high, which misses, and is no better than guessing one value for all (rev-vdW-DF2 was 50% off, and misses). The worst was four times too high, in a perfect layer that left its fragments no free site, and 3 more layers gave no value. The 10 chances that a precursor reacts at a collision were 4.2 decades off, too high in 8, which misses, and is no better than guessing one value for all (rev-vdW-DF2 was 4.0 decades off, too high in 8, and misses). About half of those references are our estimates from the dose that saturates a face, whereas the calculation is for its best site. The 12 chances that H₂ or CH₄ reacts at a collision with a metal were 1.6 decades off, too high in 12, which passes (rev-vdW-DF2 was 1.0 decades off, too high in 10, and passes). The 43 full layers' densities were 27% off, which misses. On metals the outcome was right for 42 of 43 molecules that react on heating, and 18 of 27 that leave whole, which misses. Another 5 of its slowest cases hadn't ended. No rate was checked for a precursor of Mo, Ru or Hf, on a native oxide, or for any precursor on a layer. The SiOCH slab may not be in its lowest form. ", "definitions": "Energies are electronic ones, in eV, with no zero-point term. A binding energy, a top and a reaction energy count from the surface and the molecule apart, and are negative where they lie lower. A reaction's top is its highest saddle, or what stands in for one, and its products may lie higher still. Its barrier is that top above the whole molecule's bound state, as it's given. No barrier was searched between that state and the gas or a path's start, so the desorption barrier is taken as the binding's size. A reaction's values are those of the site where its path was followed, and its product may lie lower at another. A table of the fastest reaction's rates takes each method's own fastest at each temperature. But on a layer each reaction's way in from the gas was followed too, and gives the top where it's the harder step. A layer's loss counts from the intact layer, with any co-reactant apart. It's that of one of the better-held molecules, so a weaker one may go sooner, and the last ones later. A method that has no value for it is given r²SCAN+rVV10's in the fates. Those and the uptakes are a freshly dosed layer's, before any co-reactant. A star marks what is bound to the surface, and ·H a molecule or ligand that has taken up a hydrogen.", "rates": {"about": "Rates are by transition-state theory, from each named method's energies on r²SCAN+rVV10's structures, with a value for each temperature. The spread is the range of the methods' logarithms. rev-vdW-DF2 and optB88-vdW are close kin, so their agreement shows little. Gases are ideal, with their translation, rigid rotation, symmetry number and spin. Calculated vibrations are r²SCAN+rVV10's harmonic ones, of the whole molecule and of the surface's light atoms that it engages. A small imaginary one counts as real, and any under 50 cm⁻¹ is raised to that. Estimated vibrations come from a rule of ours, which turns a gas's rigid motions into soft vibrations and is fitted to calculated ones, so their prefactors are only typical ones. On 919 calculated states, most of them outside that fit, it misses the free energy's thermal part by 12% on average (about 13-fold in a rate at 280 °C), and by far more with bulky ligands, so it's shifted to match a like calculated state where there is one. For a bulky precursor that is bonded or reacting on an insulator's layer, that shift instead comes from fits of ours to how tightly its structure is held, made on about 4,000 calculated states. With each face left out in turn, they miss those states' thermal part by 5% on average (about threefold in a rate at 250 °C). They're less sure in the most crowded states, and at a top that is no saddle. On a conductor's layer the same fits are used, and are less sure, since they were made on insulators. They're corrected there by half of their mean miss on the clean face, for that precursor or else for others. Every site is taken to cover 0.2 nm², to match the calculated one, to ignore its neighbours and to trap each molecule that strikes it while it's empty. Desorption follows from that by detailed balance. “At once” marks a constant over kT/h, about 10¹³ s⁻¹, where this theory fails and no spread is given. A reaction's rate is how fast an unreacted site is converted for good, if that were its only reaction. A product can fall back until its by-product leaves, or until a further step uses it up, which is assumed to take a second. Only the time that a site spends unreacted is counted, so a rate can exceed that step's. A layer's group that leaves as a molecule counts as lost only once it's in the gas. An H atom that splits off an arriving molecule on a metal is assumed not to return. The rate includes the wait for a molecule, so it can't exceed the collisions, and methods that all reach that limit may still differ on the barrier. Tunnelling, other conformers and a weakly bound molecule's free gliding are left out, so the spread isn't the whole error. These are single steps on an ideal face, and not rates of growth.", "celsius": [150, 250, 350], "pressures_Pa": {"precursor": 10, "inhibitor": 100, "co-reactant": 100}}, "surfaces": {"Mo(110)": {"is": "bare Mo(110)", "work_function_eV": {"r²SCAN+rVV10": 4.74}}, "SiOCH": {"is": "methylated amorphous SiO₂ (a model of SiOCH), with 2.8 Si–CH₃ and 1.4 OH per nm²", "note": "This is one patch of 1.5 nm² of one glass, whose sites differ from each other and from other patches'. It has strained small rings, and hollows about 5 Å deep. Its methyls are all on top, where a real low-k film also has them inside, and often pores.", "slab's_band_edges_from_the_vacuum_eV": {"r²SCAN+rVV10": {"highest_filled": -7.73, "lowest_empty": -1.43}, "HSE06-D3(BJ)": {"highest_filled": -8.57, "lowest_empty": -1.24}}}}, "precursor_on_the_clean_surfaces": {"SiOCH": {"cell": "1.45 nm², 109 atoms before the gas, 1×1 k-points and 540 eV", "whole_molecule": {"held_by": "no bond or hydrogen bond, going by distances", "shortest_distances_Å": {"its C to the face's H": 2.1}, "bader_charge_of_the_bound_molecule_e": 0.03, "binding_energy_eV": {"r²SCAN+rVV10": -0.84, "rev-vdW-DF2": -0.77, "optB88-vdW": -1.1, "HSE06-D3(BJ)": -0.97, "ωB97M-V": -0.9, "spread": "0.33 eV (39%)"}, "vibrations": "calculated", "desorption": {"log10_prefactor_per_second_at_250_C": 17.3, "log10_rate_constant_per_second": {"r²SCAN+rVV10": [8.6, 10.3, 11.4], "rev-vdW-DF2": [9.3, 10.9, 11.9], "optB88-vdW": [5.5, 7.8, 9.3], "HSE06-D3(BJ)": [7.0, 9.0, 10.3], "ωB97M-V": [7.8, 9.6, 10.8], "spread": [3.8, 3.1, 2.6]}}}, "fastest_reaction_by_r²SCAN+rVV10_at_250_C": {"equation": "O–H* + Ru(EtCp)₂ → O–Ru(EtCp)* + EtCpH", "doubts": ["Some of these results are doubtful; see the notes after them."], "sort": "exchange of its EtCp with the face's O–H", "lengths_at_its_top_Å": {"O–H, parting": 1.24, "H–C, forming": 1.35, "Ru–O, forming": 2.17}, "reaction_energy_with_the_by_product_in_the_gas_eV": {"r²SCAN+rVV10": 1.98, "rev-vdW-DF2": 1.89, "optB88-vdW": 1.57, "HSE06-D3(BJ)": 1.96, "ωB97M-V": 2.02, "spread": "0.45 eV (23%)"}, "desorption_barrier_of_the_by_product_eV": {"r²SCAN+rVV10": 1.73, "rev-vdW-DF2": 1.62, "optB88-vdW": 1.71, "HSE06-D3(BJ)": 1.57, "ωB97M-V": 1.57, "spread": "0.16 eV (9%)"}, "vibrations": "calculated", "log10_prefactor_per_second_at_250_C": 12.2, "notes_on_the_results": {"doubts": ["A stretch of its way has no located saddle, and a higher one may lie there."]}}, "log10_rate_of_the_fastest_reaction_per_site_per_second": {"r²SCAN+rVV10": [-18.6, -14.5, -11.5], "rev-vdW-DF2": [-17.8, -13.6, -10.9], "optB88-vdW": [-13.9, -10.6, -8.3], "HSE06-D3(BJ)": [-18.7, -14.3, -11.4], "ωB97M-V": [-19.5, -15.1, -12.5], "spread": [5.6, 4.5, 4.2]}}}, "inhibitor_on_the_clean_surfaces": {"Mo(110)": {"cell": "1.12 nm², 64 atoms before the gas, 3×3 k-points and 510 eV", "doubts": ["Some of these results are doubtful; see the notes after them."], "whole_molecule": {"held_by": "2 bonds between its N and the face's Mo, 2 bonds between its Si and the face's Mo and 2 bonds between its C and the face's Mo", "shortest_distances_Å": {"its N to the face's Mo": 2.25, "its Si to the face's Mo": 2.76, "its C to the face's Mo": 2.63}, "its_most_stretched_bond": "Si–N, by 16%", "bader_charge_of_the_bound_molecule_e": -0.75, "binding_energy_eV": {"r²SCAN+rVV10": -1.84, "rev-vdW-DF2": -1.55, "optB88-vdW": -1.46, "spread": "0.38 eV (21%)"}, "vibrations": "calculated", "desorption": {"log10_prefactor_per_second_at_250_C": 21.4, "log10_rate_constant_per_second": {"r²SCAN+rVV10": [-0.8, 3.5, 6.3], "rev-vdW-DF2": [2.6, 6.2, 8.7], "optB88-vdW": [3.7, 7.1, 9.4], "spread": [4.5, 3.6, 3.1]}}}, "fastest_reaction_by_r²SCAN+rVV10_at_250_C": {"equation": "SiMe₂(NMe₂)₂ → C₆H₁₇N₂Si* + H*, by C–H scission", "doubts": ["Some of these results are doubtful; see the notes after them."], "sort": "scission of one of its C–H bonds", "lengths_at_its_top_Å": {"C–H, parting": 1.44}, "bader_charge_of_the_gas's_atoms_at_its_end_e": -1.15, "barrier_eV": {"rev-vdW-DF2": 0.27, "optB88-vdW": 0.23}, "top_eV": {"r²SCAN+rVV10": -1.53, "rev-vdW-DF2": -1.28, "optB88-vdW": -1.23, "spread": "0.30 eV (20%)"}, "reaction_energy_eV": {"r²SCAN+rVV10": -2.79, "rev-vdW-DF2": -2.43, "optB88-vdW": -2.37, "spread": "0.42 eV (15%)"}, "vibrations": "calculated and estimated", "log10_prefactor_per_second_at_250_C": 13.2, "notes_on_the_results": {"doubts": ["Its reaction energy is that of a lower form of the product, to which no way was calculated."]}}, "log10_rate_of_the_fastest_reaction_per_site_per_second": {"r²SCAN+rVV10": [5.3, 5.3, 5.2], "rev-vdW-DF2": [5.3, 5.3, 5.2], "optB88-vdW": [5.3, 5.3, 5.2], "spread": [0.0, 0.0, 0.0]}, "other_reactions": [{"equation": "SiMe₂(NMe₂)₂ → SiMe₂(NMe₂)* + NMe₂*", "doubts": ["Some of these results are doubtful; see the notes after them."], "r²SCAN+rVV10": {"reaction_energy_eV": -2.49}, "notes_on_the_results": {"doubts": ["On its path the molecule comes near its periodic image, so the values include that contact."]}}], "notes_on_the_results": {"doubts": ["The bound molecule comes within 3.0 Å of its periodic image, so its energy includes that contact."]}}, "SiOCH": {"cell": "1.45 nm², 109 atoms before the gas, 1×1 k-points and 540 eV", "whole_molecule": {"held_by": "1 hydrogen bond between its N and the face's H", "shortest_distances_Å": {"its N to the face's H": 1.6}, "bader_charge_of_the_bound_molecule_e": 0.1, "binding_energy_eV": {"r²SCAN+rVV10": -0.92, "rev-vdW-DF2": -0.86, "optB88-vdW": -1.1, "HSE06-D3(BJ)": -0.95, "ωB97M-V": -0.9, "spread": "0.24 eV (26%)"}, "vibrations": "calculated", "desorption": {"log10_prefactor_per_second_at_250_C": 18.3, "log10_rate_constant_per_second": {"r²SCAN+rVV10": [8.5, 10.4, 11.6], "rev-vdW-DF2": [9.1, 10.8, 12.0], "optB88-vdW": [6.3, 8.6, 10.1], "HSE06-D3(BJ)": [8.0, 10.0, 11.3], "ωB97M-V": [8.6, 10.5, 11.7], "spread": [2.8, 2.2, 1.9]}}}, "fastest_reaction_by_r²SCAN+rVV10_at_250_C": {"equation": "O–H* + SiMe₂(NMe₂)₂ → O–SiMe₂(NMe₂)* + HNMe₂", "sort": "exchange of its NMe₂ with the face's O–H", "lengths_at_its_top_Å": {"O–H, parting": 1.72, "H–N, forming": 1.04, "Si–O, forming": 2.26}, "barrier_eV": {"r²SCAN+rVV10": 0.56, "rev-vdW-DF2": 0.56, "optB88-vdW": 0.52, "HSE06-D3(BJ)": 0.6, "ωB97M-V": 0.48, "spread": "0.12 eV (21%)"}, "top_eV": {"r²SCAN+rVV10": -0.36, "optB88-vdW": -0.58, "HSE06-D3(BJ)": -0.35, "ωB97M-V": -0.42}, "reaction_energy_with_the_by_product_in_the_gas_eV": {"r²SCAN+rVV10": -1.1, "rev-vdW-DF2": -1.01, "optB88-vdW": -1.2, "HSE06-D3(BJ)": -1.18, "ωB97M-V": -1.14, "spread": "0.19 eV (17%)"}, "desorption_barrier_of_the_by_product_eV": {"r²SCAN+rVV10": 0.42, "rev-vdW-DF2": 0.39, "optB88-vdW": 0.57, "HSE06-D3(BJ)": 0.47, "ωB97M-V": 0.46, "spread": "0.18 eV (43%)"}, "vibrations": "calculated", "log10_prefactor_per_second_at_250_C": 11.1}, "log10_rate_of_the_fastest_reaction_per_site_per_second": {"r²SCAN+rVV10": [0.3, -0.2, -0.5], "rev-vdW-DF2": [-0.3, -0.6, -0.9], "optB88-vdW": [2.9, 2.0, 1.3], "HSE06-D3(BJ)": [0.3, -0.2, -0.5], "ωB97M-V": [1.1, 0.5, 0.1], "spread": [3.2, 2.6, 2.2]}}}, "inhibitor_layers": {"Mo(110)": {"form": "a layer of SiC₆H₁₇N₂ from SiMe₂(NMe₂)₂, held by C–Mo and N–Mo bonds (SiMe₂(NMe₂)₂ → SiC₆H₁₇N₂* + ½ H₂)", "doubts": ["Some of these results are doubtful; see the notes after them."], "molecules_in_the_cell": 3, "molecules_per_nm2": 2.0, "height_Å": 5.6, "bonds_to_the_face": {"C–Mo": {"for_each_molecule": 2.3, "mean_Å": 2.39}, "N–Mo": {"for_each_molecule": 1.7, "mean_Å": 2.5}}, "share_of_the_face_hidden_from_above": 0.94, "widest_opening_from_above_Å": 1.3, "widest_opening_with_one_missing_Å": 5.2, "energy_of_adding_the_first_eV": {"r²SCAN+rVV10": -2.08, "rev-vdW-DF2": -1.85, "optB88-vdW": -1.8, "spread": "0.28 eV (13%)"}, "loss_by_heat": {"equation": "C₆H₁₇N₂Si* → CH₂* + C₅H₁₅N₂Si*", "doubts": ["Only the scission of one of each molecule's Si–C bonds was searched. Its other bonds may part far sooner.", "Some of these results are doubtful; see the notes after them."], "top_eV": {"r²SCAN+rVV10": 0.24, "rev-vdW-DF2": 0.2, "optB88-vdW": 0.29, "spread": "0.09 eV (37%)"}, "reaction_energy_eV": {"r²SCAN+rVV10": -0.36, "rev-vdW-DF2": -0.3, "optB88-vdW": -0.18, "spread": "0.18 eV (50%)"}, "vibrations": "calculated and estimated", "log10_rate_of_crossing_its_top_per_molecule_per_second": {"r²SCAN+rVV10": [10.2, 10.7, 11.1], "rev-vdW-DF2": [10.7, 11.1, 11.4], "optB88-vdW": [9.7, 10.3, 10.7], "spread": [1.0, 0.8, 0.7]}, "notes_on_the_results": {"doubts": ["By r²SCAN+rVV10 at 250 °C its product mostly falls back, so its rate of crossing is an upper limit on its decomposing by this path.", "In C₆H₁₇N₂Si* → CH₂* + C₅H₁₅N₂Si* nothing was followed to the gas. Its products lie where the path ended, which may be far above their lowest places. So the molecule may decompose nearly as fast as it crosses that top."]}}, "notes_on_the_results": {"doubts": ["The program warned of the cell with 4 molecules (density in vacuum)."]}}, "SiOCH": {"form": "a layer of SiC₄H₁₂N from SiMe₂(NMe₂)₂, held by Si–O bonds, in place of some of the face's H (SiMe₂(NMe₂)₂ + H* → SiC₄H₁₂N* + C₂H₇N)", "doubts": ["Some of these results are doubtful; see the notes after them."], "molecules_in_the_cell": 1, "molecules_per_nm2": 0.7, "height_Å": 3.2, "bonds_to_the_face": {"Si–O": {"for_each_molecule": 1.0, "mean_Å": 1.64}}, "share_of_the_face_hidden_from_above": 0.26, "widest_opening_from_above_Å": 9.1, "face's_protons_left_in_the_cell": {"O–H": 1}, "energy_of_adding_the_first_eV": {"r²SCAN+rVV10": -1.12, "rev-vdW-DF2": -1.04, "optB88-vdW": -1.25, "HSE06-D3(BJ)": -1.21, "ωB97M-V": -1.17, "spread": "0.21 eV (19%)"}, "loss_by_H₂": {"equation": "C₄H₁₂NSi* + H₂ → C₄H₁₃NSi + H*", "top_eV": {"r²SCAN+rVV10": 2.5, "rev-vdW-DF2": 2.39, "optB88-vdW": 2.48, "HSE06-D3(BJ)": 2.52, "ωB97M-V": 2.64, "spread": "0.25 eV (10%)"}, "reaction_energy_with_the_by_product_in_the_gas_eV": {"r²SCAN+rVV10": 1.63, "rev-vdW-DF2": 1.53, "optB88-vdW": 1.8, "HSE06-D3(BJ)": 1.63, "ωB97M-V": 1.66, "spread": "0.27 eV (17%)"}, "vibrations": "calculated", "log10_rate_per_molecule_per_second": {"r²SCAN+rVV10": [-27.3, -21.5, -17.5], "rev-vdW-DF2": [-25.9, -20.4, -16.6], "optB88-vdW": [-27.0, -21.2, -17.3], "HSE06-D3(BJ)": [-27.5, -21.6, -17.6], "ωB97M-V": [-28.9, -22.8, -18.6], "spread": [3.0, 2.4, 2.0]}}, "notes_on_the_results": {"doubts": ["The layer that we call full hides 26% of the face, not counting the face's own groups, and has an opening 9.1 Å wide. One more molecule can be added, and only our criterion on its energy stops the layer there."]}}}, "precursor_on_a_full_layer": {"Mo(110)": {"note": "These take the layer as given, though r²SCAN+rVV10 doesn't show it to stay at 150 or 250 or 350 °C.", "cell": "1.54 nm², with 166 atoms in the slab and its layer, 2×2 k-points and a cutoff of 510 eV", "whole_molecule": {"held_by": "no bond or hydrogen bond, going by distances", "shortest_distances_Å": {"its H to an inhibitor's H": 2.15}, "height_of_its_Ru_above_the_undisturbed_layer's_highest_heavy_atom_Å": 1.9, "bader_charge_of_the_bound_molecule_e": 0.0, "binding_energy_eV": {"r²SCAN+rVV10": -0.79, "rev-vdW-DF2": -0.68, "optB88-vdW": -1.0, "spread": "0.32 eV (41%)"}, "vibrations": "estimated", "desorption": {"log10_prefactor_per_second_at_250_C": 18.2, "log10_rate_constant_per_second": {"r²SCAN+rVV10": [10.2, 11.7, 12.8], "rev-vdW-DF2": [11.4, 12.8, "at once"], "optB88-vdW": [7.6, 9.7, 11.0], "spread": [3.8, 3.1, null]}}}, "fastest_reaction_by_r²SCAN+rVV10_at_250_C": {"equation": "Ru(EtCp)₂ → C₁₄H₁₇Ru* + H*, by C–H scission", "doubts": ["Some of these results are doubtful; see the notes after them."], "sort": "scission of one of its C–H bonds", "lengths_at_its_top_Å": {"C–H, parting": 1.4}, "barrier_eV": {"r²SCAN+rVV10": 1.12, "rev-vdW-DF2": 1.15, "optB88-vdW": 1.23, "spread": "0.11 eV (10%)"}, "reaction_energy_eV": {"r²SCAN+rVV10": -0.93, "rev-vdW-DF2": -0.67, "optB88-vdW": -0.89, "spread": "0.26 eV (28%)"}, "vibrations": "estimated", "log10_prefactor_per_second_at_250_C": 13.0, "notes_on_the_results": {"doubts": ["By r²SCAN+rVV10 at 250 °C its H could return within a second, so its rate holds only if that H is carried off.", "Its saddle wasn't followed down to the reactants and the products.", "The search moved inhibitors by up to 3.3 Å across the face, and the energies include that. No barrier to those moves was calculated, so the layer may block more than this shows."]}}, "log10_rate_of_the_fastest_reaction_per_site_per_second": {"r²SCAN+rVV10": [-3.1, -2.8, -2.5], "rev-vdW-DF2": [-4.8, -4.1, -3.6], "optB88-vdW": [-1.9, -1.8, -1.7], "spread": [2.9, 2.3, 1.9]}}, "SiOCH": {"cell": "1.45 nm², with 126 atoms in the slab and its layer, 1×1 k-points and a cutoff of 540 eV", "whole_molecule": {"held_by": "no bond or hydrogen bond, going by distances", "shortest_distances_Å": {"its H to the face's O": 2.52}, "height_of_its_Ru_above_the_undisturbed_layer's_highest_heavy_atom_Å": 0.2, "bader_charge_of_the_bound_molecule_e": 0.01, "binding_energy_eV": {"r²SCAN+rVV10": -0.76, "rev-vdW-DF2": -0.7, "optB88-vdW": -1.03, "HSE06-D3(BJ)": -0.87, "ωB97M-V": -0.88, "spread": "0.33 eV (43%)"}, "vibrations": "estimated", "desorption": {"log10_prefactor_per_second_at_250_C": 18.2, "log10_rate_constant_per_second": {"r²SCAN+rVV10": [10.5, 12.0, 13.0], "rev-vdW-DF2": [11.2, 12.6, "at once"], "optB88-vdW": [7.3, 9.4, 10.8], "HSE06-D3(BJ)": [9.2, 11.0, 12.1], "ωB97M-V": [9.1, 10.9, 12.0], "spread": [3.9, 3.2, null]}}}, "fastest_reaction_by_r²SCAN+rVV10_at_250_C": {"equation": "O–H* + Ru(EtCp)₂ → O–Ru(EtCp)* + EtCpH", "doubts": ["Some of these results are doubtful; see the notes after them."], "sort": "exchange of its EtCp with the face's O–H", "lengths_at_its_top_Å": {"O–H, parting": 1.25, "H–C, forming": 1.35, "Ru–O, forming": 2.15}, "barrier_eV": {"r²SCAN+rVV10": 2.47, "rev-vdW-DF2": 2.41, "optB88-vdW": 2.28, "HSE06-D3(BJ)": 2.67, "ωB97M-V": 2.81, "spread": "0.53 eV (21%)"}, "reaction_energy_with_the_by_product_in_the_gas_eV": {"r²SCAN+rVV10": 2.4, "rev-vdW-DF2": 2.39, "optB88-vdW": 2.01, "HSE06-D3(BJ)": 2.4, "ωB97M-V": 2.39, "spread": "0.39 eV (16%)"}, "desorption_barrier_of_the_by_product_eV": {"r²SCAN+rVV10": 1.46, "rev-vdW-DF2": 1.44, "optB88-vdW": 1.54, "HSE06-D3(BJ)": 1.3, "ωB97M-V": 1.3, "spread": "0.24 eV (16%)"}, "vibrations": "estimated", "log10_prefactor_per_second_at_250_C": 13.1, "notes_on_the_results": {"doubts": ["Its saddle wasn't followed down to the reactants and the products."]}}, "log10_rate_of_the_fastest_reaction_per_site_per_second": {"r²SCAN+rVV10": [-23.9, -18.6, -15.1], "rev-vdW-DF2": [-23.9, -18.5, -15.1], "optB88-vdW": [-19.3, -14.8, -11.8], "HSE06-D3(BJ)": [-23.9, -18.7, -15.6], "ωB97M-V": [-24.1, -19.5, -16.5], "spread": [4.8, 4.7, 4.7]}}}, "precursor_on_a_layer_with_one_molecule_missing": {"Mo(110)": {"note": "These take the layer as given, though r²SCAN+rVV10 doesn't show it to stay at 150 or 250 or 350 °C.", "cell": "1.54 nm², with 140 atoms in the slab and its layer, 2×2 k-points and a cutoff of 510 eV", "not_searched": ["No further reaction was searched, since in the learned potential the precursor reacts freely with the face itself."], "whole_molecule": {"held_by": "bonding of its Ru to the face's Mo and bonding of its C to the face's Mo", "shortest_distances_Å": {"its C to the face's Mo": 2.21, "its Ru to the face's Mo": 2.45}, "height_of_its_Ru_above_the_undisturbed_layer's_highest_heavy_atom_Å": -2.6, "bader_charge_of_the_bound_molecule_e": -1.7, "binding_energy_eV": {"r²SCAN+rVV10": -2.11, "rev-vdW-DF2": -1.87, "optB88-vdW": -2.05, "spread": "0.24 eV (11%)"}, "vibrations": "estimated", "desorption": {"log10_prefactor_per_second_at_250_C": 19.3, "log10_rate_constant_per_second": {"r²SCAN+rVV10": [-6.1, -1.2, 2.1], "rev-vdW-DF2": [-3.3, 1.1, 4.0], "optB88-vdW": [-5.4, -0.7, 2.5], "spread": [2.8, 2.3, 1.9]}}}, "fastest_reaction_by_r²SCAN+rVV10_at_250_C": {"equation": "Ru(EtCp)₂ → C₁₄H₁₇Ru* + H*, by C–H scission", "doubts": ["Some of these results are doubtful; see the notes after them."], "sort": "scission of one of its C–H bonds", "lengths_at_its_top_Å": {"C–H, parting": 1.49}, "barrier_eV": "Its top lies below the bound state that is given.", "top_eV": {"r²SCAN+rVV10": -2.15, "rev-vdW-DF2": -1.97, "optB88-vdW": -2.13, "spread": "0.18 eV (8%)"}, "vibrations": "estimated", "notes_on_the_results": {"doubts": ["Its saddle wasn't followed down to the reactants and the products.", "The search moved inhibitors by up to 2.1 Å across the face, and the energies include that. No barrier to those moves was calculated, so the layer may block more than this shows."]}}, "log10_rate_of_the_fastest_reaction_per_site_per_second": {"r²SCAN+rVV10": [4.2, 4.1, 4.1], "rev-vdW-DF2": [4.2, 4.1, 4.1], "optB88-vdW": [4.2, 4.1, 4.1], "spread": [0.0, 0.0, 0.0]}}, "SiOCH": "The cell holds one molecule, so this is the clean surface."}, "comparison": {"about": "These are calculated steps on ideal slabs, and no forecast of whether or where a film grows, even where the methods agree. A rule that we built on such steps called 22 of 50 published cases of selective deposition rightly (44%), where always saying “no selectivity” gets 25. What follows comes from the same states as the rates above. The precursor's uptake is how often an empty site gains it for at least a second. Where the bound molecule stays that long, every collision is assumed to count, less any that a calculated saddle before that state turns back. Otherwise it's the collisions times the chance of its likeliest reaction that leaves its central atom there. It has a range where a product can fall back or carry that atom off, or where the whole molecule, if it ignored its neighbours, would fill most sites but leaves within a second, as the further step that uses that state up takes a second or no time. Where r²SCAN+rVV10 has a by-product leave within that second, its calculated exit is the further step, and gives no range. By our own criterion the inhibitor stays where a lone molecule takes the layer's form within 100 s at 100 Pa, and then can't return to the gas within a second. A form that loses an H to a metal, or an acidic one to a bare metallic nitride's N or a metal's adsorbed O (whose hop to the metal is assumed), stays instead unless it's over 0.2 eV uphill in free energy, with that H adsorbed or gone as H₂ at 0.1 Pa, and always where we lack the H's energy. The layer is then taken to be complete, unless heat removes one of its molecules, or takes one over the top of a scission on a metal (other than a β hydrogen's), within a second, which may only thin it, and the precursor then has no rate. Nor has it where a form that wouldn't last crosses such a top, or loses one of two fragments other than H, sooner than it returns to the gas. Otherwise, where no form stays the surface is taken to be clean, though a few molecules may still break there, and where only another form does, whose layer wasn't calculated, the precursor has no rate. A layer is full by our own cut-off on what a further molecule gains, and a missing molecule's site is as it was before the inhibitor came. Further bonds, cross-links and reactions of a molecule's leftover ligands are left out, and only a few sorts of loss were searched. A form that has given off a by-product is assumed not to return, though on a hydroxylated oxide it might, by taking a neighbouring OH's proton.", "the_inhibitor's_fate": {"Mo(110)": {"note": "These leave out a possible way of decomposing, which wasn't searched.", "r²SCAN+rVV10": ["thins or decomposes", "thins or decomposes", "thins or decomposes"], "rev-vdW-DF2": ["thins or decomposes", "thins or decomposes", "thins or decomposes"], "optB88-vdW": ["thins or decomposes", "thins or decomposes", "thins or decomposes"]}, "SiOCH": {"note": "These leave out its decomposition, which has no calculated rate.", "r²SCAN+rVV10": ["stays", "stays", "stays"], "rev-vdW-DF2": ["stays", "stays", "stays"], "optB88-vdW": ["stays", "stays", "stays"], "HSE06-D3(BJ)": ["stays", "stays", "stays"], "ωB97M-V": ["stays", "stays", "stays"]}}, "log10_of_the_precursor's_uptake_on_Mo(110)_over_that_on_SiOCH": {"without the inhibitor": {"r²SCAN+rVV10": ["18.8 to 22.8", 18.6, 15.6], "rev-vdW-DF2": ["19.1 to 22.0", 17.8, 15.0], "optB88-vdW": ["14.4 to 18.1", 14.7, 12.4], "spread": [4.7, 3.9, 3.2]}}, "at_250_C": {"the inhibitor": "By r²SCAN+rVV10, on Mo(110) the inhibitor thins or decomposes, and on SiOCH it stays. On Mo(110) heat breaks up a better-held molecule of the layer in very roughly 10^-11 s (C₆H₁₇N₂Si* → CH₂* + C₅H₁₅N₂Si*, -0.4 eV), though its fragments may rejoin. What that leaves can differ from the calculated gap. On SiOCH one more molecule would still lower the free energy, by about 0.5 eV, so a real layer may be denser, and may block better. On SiOCH the layer that we call full hides only 26% of the face, not counting any groups of the face's own. On SiOCH each of its molecules keeps a reactive group on its Si, whose further reactions are left out. On SiOCH no rate is given for the layer's loss by heat.", "without the inhibitor": "By r²SCAN+rVV10, on Mo(110) the precursor binds by 3.4 eV and stays, and is assumed to be taken up at every collision, which is an upper limit, as any barrier on its way in is left out. On Mo(110) its bound state already has a bond far longer than in the gas, and so is partly reacted. On SiOCH the precursor is taken up by reacting (O–H* + Ru(EtCp)₂ → O–Ru(EtCp)* + EtCpH), at under 10^-10 s⁻¹. On SiOCH part of that reaction's way has no calculated top, so the rate may be too high. Its calculated uptake is at least tenfold faster on Mo(110) by all 3 methods."}}}